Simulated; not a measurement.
{"formula": "C26H22N4O4", "space_group": "P-1", "property": "orbital make-up of the electronic states", "method": {"name": "r²SCAN+rVV10, with Löwdin's projections of the states", "program": "our DFT code", "known_error": "In our tests on 61 crystals, our DFT code and VASP agreed within 0.05 eV on a centre and 1 point on a share nine times in ten, but another choice of orbitals often changes a share by 10 to 60% of itself, and typically moves a centre by 0.1 eV, or by 0.3 for an early metal's d and 0.7 for a metal's p."}, "notes": ["Our DFT code projects the states on free atoms' orbitals, made orthogonal by Löwdin's method, and our own script averages over energy, so counts and shares are approximate.", "A shell's centre is the mean energy of the middle 80% of its filled states, over all its element's atoms, and its marks are the means around their 10% and 90% points. Its count includes its share of the bonds, so a formally empty shell has one too.", "What a shell has below the lowest energy that is counted, as in the 2s bands of N, O and F, is left out, so its count can be short.", "Energies are from the valence-band top, and states are counted down to −12 eV. A shell may have gaps between its marks, so its centre is a mean and needn't be a level. Weight in a distant band can pull a mark far out, and the centre too.", "The shares of the highest filled and the lowest empty state are means over any states that are degenerate with them. Those within 0.3 eV can differ, since a flatter band nearby can outweigh that state.", "The rest of the states lies in shells that aren't named, such as most elements' outer s, or in no orbital, as between the atoms.", "The remaining notes are on the crystal's structure and ground state.", "In a crystal of molecules, the gap in r²SCAN+rVV10 was typically 35 to 45% narrower than by G₀W₀ in our tests."], "structure": {"cell": {"a": 4.349, "b": 11.24, "c": 11.892, "alpha": 108.54, "beta": 100.41, "gamma": 99}, "sites": [["C", "2i", 0.0203, 0.3962, 0.1286], ["C", "2i", 0.0474, 0.8545, 0.0303], ["C", "2i", 0.1162, 0.2496, 0.9475], ["C", "2i", 0.1447, 0.7077, 0.85], ["C", "2i", 0.1492, 0.3751, 0.0273], ["C", "2i", 0.1777, 0.8331, 0.9294], ["C", "2i", 0.2228, 0.4109, 0.552], ["C", "2i", 0.2523, 0.2232, 0.8386], ["C", "2i", 0.3056, 0.8895, 0.5453], ["C", "2i", 0.3244, 0.8269, 0.4265], ["C", "2i", 0.3848, 0.3066, 0.5136], ["C", "2i", 0.3901, 0.2476, 0.3916], ["C", "2i", 0.4547, 0.8524, 0.638], ["H", "2i", 0.0467, 0.494, 0.1902], ["H", "2i", 0.0713, 0.9511, 0.0935], ["H", "2i", 0.1823, 0.9672, 0.5667], ["H", "2i", 0.2332, 0.4529, 0.6495], ["H", "2i", 0.2451, 0.6904, 0.7708], ["H", "2i", 0.2205, 0.8561, 0.3524], ["H", "2i", 0.276, 0.456, 0.0106], ["H", "2i", 0.3059, 0.9143, 0.9127], ["H", "2i", 0.2719, 0.2809, 0.3231], ["H", "2i", 0.4429, 0.3043, 0.7385], ["H", "2i", 0.4474, 0.9022, 0.7315], ["O", "2i", 0.2477, 0.1143, 0.772], ["O", "2i", 0.373, 0.3286, 0.8188], ["N", "2i", 0.0707, 0.4509, 0.4733], ["N", "2i", 0.4753, 0.7311, 0.3971]], "relaxed_in": "r²SCAN+rVV10", "starting_structure": "a measured one from the Crystallography Open Database"}, "values": {"filled_shells": {"C 2p": {"electrons_per_atom": 2.7, "centre_eV": -4.78, "lower_mark_eV": -9.4, "upper_mark_eV": -1.0}, "H 1s": {"electrons_per_atom": 0.7, "centre_eV": -5.84, "lower_mark_eV": -10.0, "upper_mark_eV": -2.8}, "O 2p": {"electrons_per_atom": 4.7, "centre_eV": -3.65, "lower_mark_eV": -8.1, "upper_mark_eV": -0.7}, "N 2p": {"electrons_per_atom": 3.4, "centre_eV": -3.97, "lower_mark_eV": -8.9, "upper_mark_eV": -0.6}}, "shares_within_0.3_eV_of_the_valence_band_top_percent": {"C 2p": 52, "N 2p": 38, "H 1s": 3, "O 2p": 1, "the rest": 6}, "shares_within_0.3_eV_of_the_conduction_band_bottom_percent": {"C 2p": 71, "N 2p": 26, "the rest": 2}, "shares_of_the_highest_filled_state_percent": {"C 2p": 73, "N 2p": 24, "the rest": 2}, "shares_of_the_lowest_empty_state_percent": {"C 2p": 72, "N 2p": 25, "the rest": 3}}, "ground_state": {"method": "r²SCAN+rVV10", "program": "our DFT code", "energy_above_hull_meV_per_atom": 224, "magnetic_order": "none"}, "notes_on_the_results": {"notes": ["The remaining notes are on the crystal's structure and ground state.", "Its volume ends 5% smaller than in the measured structure from which it began. The calculation leaves out thermal and zero-point expansion."]}, "run_times": {"this_property": ["Our DFT code, r²SCAN+rVV10 single point with density of states (56 atoms, 54 k-points, 390-point k-mesh for the density of states): 79 s on 16 vCPUs (AMD EPYC)."]}}